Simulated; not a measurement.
{"formula": "NaCaSiO3(OH)", "space_group": "P2_1", "property": "spontaneous polarisation and its reversal", "method": {"name": "r²SCAN, by the Berry phase along a path from a relaxed non-polar structure, at 0 K", "program": "The DFT code, with our own scripts for that structure, the path, the branch and the barrier", "known_error": "In our only test against measurement of a route that moves protons, the tilting of thiourea's molecules, the polarisation was 1.9 times the measured one, and in ice a route that passes them between molecules gave one opposite to the molecules' own dipoles."}, "notes": ["The polarisation is the change from the reference, a non-polar structure halfway to the reversed crystal, on the one branch that the Berry phase follows over 5 points of a path from there to the crystal, which are interpolated and not relaxed. It is the charge that this route carries, and one that moves other atoms, or turns whole molecules, can give another size or the opposite sign.", "Protons move on this route. One that turns whole molecules or groups right over isn't tried, and may be far easier, with a polarisation of another size or the opposite sign.", "The reference was relaxed with its symmetry held, and is given with its own axes, origin and order of sites.", "The reference is the top of the path. Another route could be easier.", "The ideal field comes from the path's steepest slope of the energy against the polarisation, with the whole crystal turning over at once. Real crystals switch at far lower fields, by moving the walls between domains, if they don't break down first.", "Of four far references that were found, DFT was given only the two that a learned potential, PET-OMat, chose after relaxing each itself. No value here is the potential's.", "The remaining notes are on the crystal's structure and ground state.", "The gap in r²SCAN is typically 20 to 30% too narrow, by our tests."], "caution": "Some of these results are doubtful; see the notes after them.", "values": {"spontaneous_polarisation_μC_per_cm2": 6.3, "switching_barrier_upper_bound_meV_per_atom": 6.5, "polar_well_depth_upper_bound_meV_per_atom": 6.5, "ideal_switching_field_upper_bound_MV_per_cm": 21.3, "its_components_along_the_axes_μC_per_cm2": {"b": 6.3}, "quanta_between_branches_μC_per_cm2": {"b": 60.8}, "shifts_along_the_polarisation_Å": {"Na": -0.03, "Ca": -0.02, "H": 0.1, "Si": 0.06, "O1": -0.01, "O2": 0.01, "O3": 0.0, "O4": 0.0}, "reference_band_gap_eV": 5.32, "reference_energy_above_the_crystal_meV_per_atom": 6.5, "reference_structure": {"space_group": "P2_1/m", "cell": {"a": 5.375, "b": 7.028, "c": 5.452, "beta": 116.58}, "sites": [["Na", "2e", 0.3559, 0.25, 0.7382], ["Ca", "2a", 0, 0, 0], ["H", "2c", 0, 0, 0.5], ["Si", "2e", 0.6624, 0.25, 0.3758], ["O", "2e", 0.3292, 0.25, 0.1912], ["O", "2e", 0.7618, 0.25, 0.7046], ["O", "4f", 0.1991, 0.5611, 0.6982]]}}, "structure": {"cell": {"a": 5.4, "b": 7.033, "c": 5.453, "beta": 116.46}, "sites": [["Na", "2a", 0.1376, 0, 0.2572], ["Ca", "2a", 0.504, 0.2516, -0.007], ["H", "2a", 0.4603, 0.268, 0.4639], ["Si", "2a", 0.1566, 0.5116, 0.3737], ["O", "2a", 0.1755, 0.0024, 0.802], ["O", "2a", 0.2651, 0.5047, 0.7032], ["O", "2a", 0.2885, 0.6928, 0.2884], ["O", "2a", 0.2888, 0.315, 0.2948]], "relaxed_in": "r²SCAN", "starting_structure": "a measured one from the Crystallography Open Database"}, "ground_state": {"method": "r²SCAN", "program": "dft", "energy_above_hull_meV_per_atom": 0, "magnetic_order": "none"}, "notes_on_the_results": {"notes": ["The shifts of the crystal's sites run from the reference to the crystal, and are measured from the mean of the O atoms. The largest shift in any direction is 0.24 Å, of H.", "The path has a gap at every point that was calculated.", "The search went on to far references, which take a large shear, or a shift of over 1.2 Å for some atom or 0.56 Å as a root mean square. Their paths' values are printed only for comparison, since a real crystal may well not switch by so long a route.", "A far one, in space group P2_1/m, lies 433 meV per atom above the crystal. Its unrelaxed path's barrier is 433 meV per atom, and it carries 6.3 μC/cm²."]}, "run_times": {"this_property": ["r²SCAN relaxation, 3 runs (16 atoms): from 6 s (48 k-points, 7 steps) to 15 s (48 k-points, 12 steps) on 16 vCPUs (AMD EPYC), summing to 27 s.", "r²SCAN relaxation, 2 runs (16 atoms, 48 k-points): 17 s (2 steps) and 75 s (22 steps) on 4 vCPUs (AMD EPYC).", "r²SCAN single point, 2 runs (16 atoms): 11 s (224 k-points) and 13 s (240 k-points) on 16 vCPUs (AMD EPYC).", "r²SCAN single point (16 atoms, 180 k-points): 25 s on 4 vCPUs (AMD EPYC).", "r²SCAN single point with band energies, 2 runs (16 atoms): 7 s (60 k-points, bands at 126 k-points) and 10 s (48 k-points, bands at 125 k-points) on 16 vCPUs (AMD EPYC).", "r²SCAN single point with band energies, 2 runs (16 atoms): 9 s (48 k-points, bands at 10 k-points) and 10 s (60 k-points, bands at 5 k-points) on 4 vCPUs (AMD EPYC).", "r²SCAN single point with Berry-phase polarisation, 16 runs (16 atoms): from 24 s to 72 s (both of those: 100 k-points) on 4 vCPUs (AMD EPYC), summing to 12 min.", "The learned potential PET-OMat, screening of polarisation-switching paths (16 atoms, 4 paths): 29 s on 4 vCPUs (Intel Xeon).", "Together these used 76 vCPU-minutes."]}}